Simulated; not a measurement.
{"formula": "C5H4CuN2O4", "space_group": "P2_1/c", "property": "relaxed structure and formation energy", "method": {"name": "r²SCAN+rVV10", "program": "dft", "known_error": "On molecular and organic crystals with hydrogen in our tests, none with a Hubbard U, it put 14 formation energies 0.1 eV per atom below their measured enthalpies, and made volumes 5% too small, on average. Its competing phases and elements may have used any of our builds. Put on one zero, their energies agreed within 0.13 meV per atom in nine of ten, but about one magnetic run in fifty ended in another state."}, "notes": ["The hull is built from a list of measured and predicted phases of these elements, in the same method. Most of those were relaxed by a learned potential and then loosely by DFT, which in a few left the potential's cell as it was.", "In our tests the cohesive energies of 22 transition metals missed by 0.4 eV per atom on average, and a compound carries its elements' errors in proportion.", "The formation energy leaves out zero-point energy, which matters with so much hydrogen, and in our tests those of compounds rich in N–H bonds lay 0.06 to 0.19 eV per atom below their measured enthalpies.", "An organic compound can lie far above the hull and still keep, since its bonds change only over high barriers.", "The groups are judged by their atoms' distances, and leave out bonds to metals.", "A label such as C1 counts that element's sites, in the structure's order.", "The formation energy is relative to fcc Cu, graphite, O₂ molecules, N₂ molecules and H₂ molecules.", "Our list of phases has no other structure of this formula, so none was compared.", "r²SCAN binds monovalent Cu in oxides too weakly against divalent Cu and the metal, by about 0.1 eV for each Cu atom in our test against measurement. So it makes Cu₂O unstable against CuO and Cu, though the real one is stable.", "Its gap is called direct or indirect in the zone of the magnetic cell, which is twice as large as the crystal's primitive cell and folds its bands.", "Without a U, the gap in r²SCAN+rVV10 of a compound with moments on an open d shell can be several times too narrow.", "r²SCAN+rVV10 can choose the wrong magnetic order, or give one to a crystal that really has none."], "values": {"formation_energy_eV_per_atom": -0.532, "energy_above_hull_meV_per_atom": 166, "cohesive_energy_eV_per_atom": 5.1, "band_gap_eV": 1.21, "gap_is_direct": true, "least_direct_gap_eV": 1.21, "density_g_per_cm3": 2.3, "volume_Å3_per_atom": 9.91, "magnetic_order": "antiferromagnetic", "kind_of_order_is_decided_in_this_method": true, "net_moment_μB_per_formula_unit": 0.0, "covalent_groups_of_non_metals_per_formula_unit": {"C2O4": 1, "C3H4N2": 1}, "dimensions_of_bonding": 2, "is_polar": false, "nearest_neighbours_Å": {"N–H": 1.03, "C–H": 1.08, "C–O": 1.24, "C–N": 1.33, "Cu–N": 1.94}, "neighbours": {"Cu": "1 N at 1.94 Å and 5 O (3 at 1.97 to 2.00 and 2 at 2.33 to 2.45 Å) [CuNO₅ octahedron, uneven bonds, angles 78 to 104°]", "C1 and C2": "2 O at 1.24 to 1.27 Å (125 to 126° apart) and 1 C at 1.52 to 1.56 Å", "C3 and C4": "1 H at 1.08 Å, 1 C at 1.37 Å and 1 N at 1.37 to 1.38 Å (C–C–N 106 to 109°)", "C5": "1 H at 1.08 Å and 2 N at 1.33 and 1.34 Å (N–C–N 110°)", "O1, O3 and O4": "1 C at 1.25 to 1.27 Å and 1 Cu at 1.97 to 2.00 Å (C–O–Cu 111 to 119°)", "O2": "1 C at 1.24 Å and 2 Cu at 2.33 and 2.45 Å", "N1": "2 C at 1.33 and 1.38 Å (107° apart) and 1 Cu at 1.94 Å", "N2": "1 H at 1.03 Å and 2 C at 1.34 and 1.37 Å (C–N–C 108°)", "H1": "1 N at 1.03 Å, facing 1 O at 1.79 Å (N–H···O 167°)", "H2, H3 and H4": "1 C at 1.08 Å"}, "shortest_distances_of_other_pairs_Å": {"Cu–C": 2.71}, "lowest_mixture_of_other_formulas": [{"formula": "C3H3O3N3", "space_group": "C2/c", "share_of_atoms": 0.375, "formation_energy_eV_per_atom": -0.711, "structure_is_from": "the Materials Project"}, {"formula": "NH4HCO3", "space_group": "Pccn", "share_of_atoms": 0.312, "formation_energy_eV_per_atom": -0.965, "structure_is_from": "the Materials Project"}, {"formula": "C", "share_of_atoms": 0.156}, {"formula": "CO2", "space_group": "Pa-3", "share_of_atoms": 0.094, "formation_energy_eV_per_atom": -1.384, "structure_is_from": "the Materials Project"}, {"formula": "Cu", "share_of_atoms": 0.062}], "energy_above_that_mixture_meV_per_atom": 166}, "structure": {"cell": {"a": 8.263, "b": 9.221, "c": 8.331, "beta": 92.48}, "sites": [["Cu", "4e", 0.1272, 0.239, 0.3967], ["C", "4e", 0.0194, 0.014, 0.0914], ["C", "4e", 0.0845, 0.5323, 0.0115], ["C", "4e", 0.4007, 0.0661, 0.8092], ["C", "4e", 0.4338, 0.5643, 0.6831], ["C", "4e", 0.4797, 0.232, 0.4207], ["O", "4e", 0.0251, 0.0826, 0.8115], ["O", "4e", 0.0915, 0.1279, 0.13], ["O", "4e", 0.0923, 0.6599, 0.0652], ["O", "4e", 0.2024, 0.0449, 0.4768], ["N", "4e", 0.3481, 0.1945, 0.8734], ["N", "4e", 0.3869, 0.6928, 0.6125], ["H", "4e", 0.2716, 0.7322, 0.593], ["H", "4e", 0.3165, 0.5139, 0.2623], ["H", "4e", 0.347, 0.4849, 0.7189], ["H", "4e", 0.4812, 0.1275, 0.4781]], "relaxed_in": "r²SCAN+rVV10", "before_relaxation": {"source": "a measured one from the Crystallography Open Database", "space_group": "P2_1/c", "cell": {"a": 8.337, "b": 9.313, "c": 8.484, "beta": 92.35}, "sites": [["Cu", "4e", 0.1228, 0.2382, 0.397], ["C", "4e", 0.0193, 0.0137, 0.0895], ["C", "4e", 0.0846, 0.5313, 0.0114], ["C", "4e", 0.4007, 0.0724, 0.8098], ["C", "4e", 0.4374, 0.5736, 0.6836], ["C", "4e", 0.4748, 0.2292, 0.4186], ["O", "4e", 0.0229, 0.0832, 0.816], ["O", "4e", 0.0881, 0.1272, 0.1279], ["O", "4e", 0.0936, 0.657, 0.0641], ["O", "4e", 0.1991, 0.0468, 0.4768], ["N", "4e", 0.3448, 0.1984, 0.8719], ["N", "4e", 0.3925, 0.7004, 0.6154], ["H", "4e", 0.2956, 0.7296, 0.5975], ["H", "4e", 0.3369, 0.5019, 0.2695], ["H", "4e", 0.3699, 0.5019, 0.7186], ["H", "4e", 0.4734, 0.1404, 0.4687]]}}, "measured": ["Measured at an unlisted temperature: a = 8.337 Å, b = 9.313 Å, c = 8.484 Å and β = 92.35° (Jin and Lin, Acta Crystallographica E, 2011; COD 2230513). The relaxed volume is 3.6% smaller. In the measured cell, the relaxed fractional coordinates put every atom but H within 0.10 Å of its measured place, and every H within 0.25 Å. A measured place of H is often rough, above all where it was found with X-rays, which hardly see H and put it too near the atom that it is bonded to."], "notes_on_the_results": {"notes": ["DFT reaches this structure both by itself and after a learned potential has taken the relaxation's first steps. No distortion of lower symmetry was looked for, except any that an order of spins or orbitals brings, so the crystal may be unstable against one.", "Through its 5 O and 1 N, Cu shares corners with 2 Cu (Cu–O–Cu 121°). That count leaves out C.", "The strongest bonds, judged by their lengths, form layers, and the shortest contact between those is O–H at 1.79 Å. Between atoms other than H it is O–N at 2.80 Å."]}, "run_times": {"relaxation_and_ground_state": ["The learned potential PET-MAD, first guess at the structure, which DFT may not use (64 atoms): 27 s on 4 vCPUs (AMD EPYC).", "r²SCAN+rVV10 single point, 21 runs: from 8 s (64 atoms, 3×3×3 k-mesh, light settings) to 52 s (64 atoms, 64 k-points, spin-polarised) on 16 vCPUs (AMD EPYC), summing to 8.5 min.", "r²SCAN+rVV10 relaxation, 6 runs (spin-polarised): from 47 s (64 atoms, 60 k-points, 2 steps) to 3.0 min (128 atoms, 36 k-points, 6 steps) on 16 vCPUs (AMD EPYC), summing to 12 min.", "r²SCAN+rVV10 single point with band energies, 2 runs (128 atoms, 36 k-points, spin-polarised): 2.6 min (bands at 45 k-points) and 2.8 min (bands at 37 k-points) on 16 vCPUs (AMD EPYC).", "Together these used 6.8 vCPU-hours."]}}